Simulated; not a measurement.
{"formula": "Fe2AuAl", "space_group": "P4mm", "property": "relaxed structure and formation energy", "method": {"name": "r²SCAN", "program": "our DFT code", "known_error": "On magnetic metals in our tests, it missed measured formation enthalpies by 0.08 eV per atom and volumes by 2% on average. Its competing phases and elements may have used any of our builds. Put on one zero, their energies agreed within 0.13 meV per atom in nine of ten, but about one magnetic run in fifty ended in another state."}, "notes": ["A learned potential took the relaxation's first steps, and DFT finished it. No distortion of lower symmetry was looked for, except any that an order of spins or orbitals brings, so the crystal may be unstable against one.", "The values with spin–orbit coupling rest on a further run, with no atom moved and the spins started along c. All the others leave it out. In our tests on six compounds, our DFT code and VASP differed by 0.01 eV per atom on average in the coupling's effect on the formation energy.", "The hull is built from a list of measured and predicted phases of these elements, in the same method. Most of those were relaxed by a learned potential and then loosely by DFT, which in a few left the potential's cell as it was.", "In our tests the cohesive energies of 22 transition metals missed by 0.4 eV per atom on average, and a compound carries its elements' errors in proportion.", "The states at the Fermi level are averaged over about 0.1 eV.", "A label such as Fe1 counts that element's sites, in the structure's order.", "The formation energy is relative to ferromagnetic bcc Fe, fcc Au and fcc Al.", "Our list of phases has no other structure of this formula, so none was compared.", "r²SCAN puts the magnetic metals Cr, Fe and Co too low in energy beside many of their compounds, so one that has been made can seem unstable, most of all where that element is among its competing phases. In our tests, the formation energies of CoSb, Co₂P, Zr₂Co, HfCo₂, FeGe, FeSi and Cr₃Si lay about 0.1 to 0.2 eV per atom above measured ones, but those of Pt's alloys with Cr or Fe (CrPt₃, FePt, FePt₃ and Fe₃Pt) lay about as far below.", "r²SCAN can give a metal moments that are too large, or that the real one lacks, and can choose the wrong order."], "caution": "Some of these results are doubtful; see the notes after them.", "values": {"formation_energy_eV_per_atom": -0.15, "energy_above_hull_meV_per_atom": 75, "cohesive_energy_eV_per_atom": 4.24, "band_gap_eV": 0.0, "states_at_fermi_level_per_eV_per_atom": 0.34, "unenhanced_sommerfeld_coefficient_mJ_per_K2_per_mol_of_atoms": 0.81, "density_g_per_cm3": 10.13, "volume_Å3_per_atom": 13.75, "magnetic_order": "ferromagnetic", "kind_of_order_is_decided_in_this_method": false, "net_moment_μB_per_formula_unit": 5.24, "formation_energy_with_spin_orbit_eV_per_atom": -0.163, "band_gap_with_spin_orbit_eV": 0.0, "states_at_fermi_level_with_spin_orbit_per_eV_per_atom": 0.38, "dimensions_of_bonding": 3, "is_polar": true, "nearest_neighbours_Å": {"Fe–Fe": 2.47, "Fe–Al": 2.57, "Au–Al": 2.7}, "neighbours": {"Fe1": "4 Fe at 2.47 Å, 4 Al at 2.57 Å and 2 Au at 2.91 and 3.02 Å", "Fe2": "4 Fe at 2.47 Å, 1 Al at 2.60 Å and 4 Au at 2.75 Å", "Au": "4 Al at 2.70 Å, 6 Fe (4 at 2.75, 1 at 2.91 and 1 at 3.02 Å) and 4 Au at 3.05 Å", "Al": "5 Fe (4 at 2.57 and 1 at 2.60 Å), 4 Au at 2.70 Å and 4 Al at 3.05 Å"}, "lowest_mixture_of_other_formulas": [{"formula": "Fe5Al", "space_group": "C2/m", "share_of_atoms": 0.536, "formation_energy_eV_per_atom": -0.138, "structure_is_by_analogy": true}, {"formula": "Au7Al4", "space_group": "P2_1/m", "share_of_atoms": 0.393, "formation_energy_eV_per_atom": -0.349, "structure_is_from": "our own calculations"}, {"formula": "Fe3Al", "space_group": "R-3m", "share_of_atoms": 0.071, "formation_energy_eV_per_atom": -0.188, "structure_is_from": "our own calculations"}], "energy_above_that_mixture_meV_per_atom": 75}, "structure": {"cell": {"a": 3.046, "c": 5.928}, "sites": [["Fe", "1a", 0, 0, 0], ["Fe", "1b", 0.5, 0.5, 0.2035], ["Au", "1a", 0, 0, 0.4906], ["Al", "1b", 0.5, 0.5, 0.7642]], "relaxed_in": "r²SCAN", "before_relaxation": {"source": "a calculated one from the Alexandria database", "space_group": "P4mm", "cell": {"a": 3.078, "c": 5.861}, "sites": [["Fe", "1a", 0, 0, 0], ["Fe", "1b", 0.5, 0.5, 0.2016], ["Au", "1a", 0, 0, 0.4921], ["Al", "1b", 0.5, 0.5, 0.7645]]}}, "notes_on_the_results": {"notes": ["The magnetic order is undecided, since the lowest states are too close to rank with confidence."]}, "run_times": {"relaxation_and_ground_state": ["The learned potential PET-OMat, first guess at the structure, which DFT may not use (4 atoms): 9 s on 4 vCPUs (Intel Xeon).", "Our DFT code, r²SCAN single point, 12 runs: from 9 s (4 atoms, 512 k-points, light settings) to 58 s (16 atoms, 128 k-points, spin-polarised, light settings) on 4 vCPUs (Intel Xeon), summing to 6.3 min.", "Our DFT code, r²SCAN single point (8 atoms, 1,936 k-points, spin-polarised): 21 s on 16 vCPUs (AMD EPYC).", "Our DFT code, r²SCAN relaxation (4 atoms, 648 k-points, spin-polarised, 5 steps): 36 s on 4 vCPUs (Intel Xeon).", "Our DFT code, r²SCAN relaxation, 3 runs (spin-polarised): from 20 s (8 atoms, 324 k-points, 5 steps) to 31 s (4 atoms, 3,872 k-points, 7 steps) on 16 vCPUs (Intel Xeon), summing to 80 s.", "Our DFT code, r²SCAN single point (4 atoms, 512 k-points, spin-polarised, light settings): 95 s on 4 vCPUs (Intel Xeon).", "Our DFT code, r²SCAN single point with band energies (4 atoms, 3,872 k-points, bands at 337 k-points, spin-polarised): 50 s on 16 vCPUs (Intel Xeon).", "Our DFT code, r²SCAN single point with density of states (4 atoms, 2,744 k-points, spin-polarised): 84 s on 4 vCPUs (Intel Xeon).", "Our DFT code, r²SCAN+SOC single point with density of states (4 atoms, 2,744 k-points): 31 s on 16 vCPUs (Intel Xeon).", "Together these used 89 vCPU-minutes."]}}